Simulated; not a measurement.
{"formula": "PrCd2", "space_group": "P6/mmm", "property": "relaxed structure and formation energy", "method": {"name": "r²SCAN", "program": "our DFT code", "known_error": "On compounds of trivalent lanthanides with 4f in the core in our tests, it missed measured volumes by 1.5% and five formation enthalpies by 0.1 eV per atom on average. Its competing phases and elements may have used one too. Put on one zero, their energies agreed within 0.13 meV per atom in nine of ten, but about one magnetic run in fifty ended in another state."}, "notes": ["The hull is built from a list of measured and predicted phases of these elements, in the same method. Most of those were relaxed by a learned potential and then loosely by DFT, which in a few left the potential's cell as it was.", "The states at the Fermi level are averaged over about 0.1 eV.", "The formation energy is relative to double hcp Pr and hcp Cd.", "Pr is calculated as trivalent, with its 4f electrons held in the core, so their moment and levels are left out. Its PAW file is pslibrary's, regenerated with an added f projector that was set by agreement with VASP.", "Holding 4f in the core leaves false steps in formation energy from one lanthanide to the next. The energy above the hull mostly cancels these steps. A frozen 4f shell overstates the lanthanides' contraction. In our r²SCAN tests against measured cells, insulators' volumes were typically 2% too large with Pr or Nd and 1 to 2% too small with Dy to Tm, against 0.5% too large with Y, La or Lu."], "structure": {"cell": {"a": 5.037, "c": 3.561}, "sites": [["Pr", "1a", 0, 0, 0], ["Cd", "2d", "1/3", "2/3", 0.5]], "relaxed_in": "r²SCAN", "before_relaxation": {"source": "a measured one from the Crystallography Open Database", "space_group": "P-3m1", "cell": {"a": 5.043, "c": 3.445}, "sites": [["Pr", "1a", 0, 0, 0], ["Cd", "2d", "1/3", "2/3", 0.43]]}}, "values": {"formation_energy_eV_per_atom": -0.4, "energy_above_hull_meV_per_atom": 0, "band_gap_eV": 0.0, "states_at_fermi_level_per_eV_per_atom": 0.79, "unenhanced_sommerfeld_coefficient_mJ_per_K2_per_mol_of_atoms": 1.86, "density_g_per_cm3": 7.76, "volume_Å3_per_atom": 26.09, "magnetic_order_without_4f_moments": "none", "list_of_orders": [{"order": "parallel spins", "energy_meV_per_magnetic_atom": 0}, {"order": "no moments", "energy_meV_per_magnetic_atom": 2.5}], "dimensions_of_bonding": 3, "is_polar": false, "nearest_neighbours_Å": {"Cd–Cd": 2.91, "Pr–Cd": 3.41}, "neighbours": {"Pr": "12 Cd at 3.41 Å and 2 Pr at 3.56 Å", "Cd": "5 Cd (3 at 2.91 and 2 at 3.56 Å) and 6 Pr at 3.41 Å"}, "lowest_mixture_of_other_formulas": [{"formula": "PrCd3", "space_group": "Pnma", "share_of_atoms": 0.667, "formation_energy_eV_per_atom": -0.366, "structure_is_by_analogy": true}, {"formula": "PrCd", "space_group": "Pm-3m", "share_of_atoms": 0.333, "formation_energy_eV_per_atom": -0.374, "structure_is_from": "the Materials Project"}], "energy_above_that_mixture_meV_per_atom": -31}, "measured": ["Measured at an unlisted temperature, in space group P-3m1: a = 5.043 Å and c = 3.445 Å (Iandelli and Palenzona, Journal of the Less-Common Metals 15, 273, 1968; COD 1524582). The relaxed volume is 3.1% larger. The relaxed crystal is more symmetric than the measured one: its cell's shape differs by strains of up to 2.3%, and its atoms are displaced by up to 0.24 Å.", "Measured: formation enthalpy -138 kJ/mol (powder, 298 K, solution calorimetry in liquid Sn).", "Measured: formation enthalpy -138 kJ/mol, or -0.4768 eV/atom (powder, 298 K, solution calorimetry in liquid Sn).", "Measured on PrCd2 (P-3m1): volume 25.29 Å³/atom (diffraction)."], "notes_on_the_results": {"notes": ["DFT reaches this structure both by itself and after a learned potential has taken the relaxation's first steps. No distortion of lower symmetry was looked for, except any that an order of spins or orbitals brings, so the crystal may be unstable against one.", "The crystal's relaxation began in space group P-3m1 with 3 atoms in the primitive cell, and ended within 0.03 Å of the higher symmetry of space group P6/mmm.", "An estimate puts this formula's other structure higher. It rests on a stored DFT result in VASP's r²SCAN, shifted by a fit to the scale of our DFT code's r²SCAN. Only the shift depends on a structure that a learned potential relaxed. The nearest is in space group Imma, and is estimated to lie about 5 meV per atom higher.", "The relaxed crystal is itself among the listed phases, one from the Materials Project, and the Materials Project or the COD lists a sample in its space group.", "This is the lowest state found from five collinear starts. The list's distances and energies, per Pr, are from rougher runs with fewer k-points, on the structure relaxed from parallel spins. With the two compared states relaxed and with the full k-points, this state lies 0.3 meV per Pr below parallel spins."]}, "run_times": {"relaxation_and_ground_state": ["Our DFT code, r²SCAN single point, 11 runs: from 5 s (3 atoms, 480 k-points, light settings) to 17 s (6 atoms, 240 k-points, spin-polarised, light settings) on 4 vCPUs (AMD EPYC), summing to 1.9 min.", "Our DFT code, r²SCAN relaxation, 3 runs (3 atoms): from 8 s (243 k-points, 5 steps) to 24 s (576 k-points, spin-polarised, 6 steps) on 4 vCPUs (AMD EPYC), summing to 43 s.", "Our DFT code, r²SCAN relaxation, 2 runs (3 atoms, 3,087 k-points): 13 s (6 steps) and 27 s (spin-polarised, 5 steps) on 16 vCPUs (AMD EPYC).", "Our DFT code, r²SCAN single point with band energies (3 atoms, 704 k-points, bands at 326 k-points): 11 s on 4 vCPUs (AMD EPYC).", "Together these used 22 vCPU-minutes."]}}